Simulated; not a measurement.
{"formula": "RbNa2CeF6", "space_group": "R3", "property": "magnetic ground state among collinear orders", "method": {"name": "r²SCAN+U (U = 1 eV on Ce)", "program": "dft", "known_error": "On oxides and halides of Ce and uranium we have tested it on only two measured magnets, which are too few to give its error."}, "notes": ["The moments are spins alone, and a site's is that within a sphere whose radius is about 0.4 of its atom's shortest bond.", "The electrons with a U may settle in several states, and this is the lowest that a search found in this cell. The moment on Ce is the spin alone, without the orbital moment, which opposes the spin and is usually larger.", "In our tests on UO₂, CeO₂ and CeF₃, the gap in r²SCAN+U was about 1 to 3 eV too narrow (against the measured gaps in Chen and Kaltsoyannis, J. Phys. Chem. C 126, 11426, 2022; Lukens et al., Chemical Science, 2023; and Itoh et al., Journal of Luminescence, 2009)."], "caution": "Some of these results are doubtful; see the notes after them.", "values": {"magnetic_order": "ferromagnetic", "kind_of_order_is_decided_in_this_method": false, "net_moment_μB_per_formula_unit": 1.0, "magnetisation_T": 0.07, "site_moments_μB": {"Ce": 0.94}, "list_of_orders": [{"order": "parallel spins", "energy_meV_per_magnetic_atom": 0}, {"order": "spins opposed in none of the Ce–Ce pairs at 6.09 Å and all at 6.26 Å", "energy_meV_per_magnetic_atom": 0.0}, {"order": "spins opposed in 2/3 of the Ce–Ce pairs at 6.09 Å and 1/3 at 6.26 Å", "energy_meV_per_magnetic_atom": 0.0}, {"order": "spins opposed in 2/3 of the Ce–Ce pairs at 6.09 Å and 2/3 at 6.26 Å", "energy_meV_per_magnetic_atom": 0.1}]}, "structure": {"cell": {"a": 6.09, "c": 15.536}, "sites": [["Rb", "3a", 0, 0, 0], ["Na", "3a", 0, 0, 0.2277], ["Na", "3a", 0, 0, 0.7367], ["Ce", "3a", 0, 0, 0.5233], ["F", "9b", 0.028, 0.6902, 0.8077], ["F", "9b", 0.1192, 0.3658, 0.2958]], "relaxed_in": "r²SCAN+U (U = 1 eV on Ce)", "starting_structure": "a calculated one from the Alexandria database"}, "ground_state": {"method": "r²SCAN+U", "program": "dft", "energy_above_hull_meV_per_atom": 70}, "notes_on_the_results": {"notes": ["By their coarse meshes of k-points, the list's energies can be several meV off.", "The lowest orders that were compared lie within 1 meV per magnetic atom of each other, so in this method the crystal would order only below about 10 K, if at all, unless other pairs of spins couple more strongly.", "The magnetic order is undecided, since the lowest states are too close to rank with confidence. One of them has opposed spins and no net moment, and the values are for another.", "This is the lowest state found from five collinear starts. The list's distances and energies, per Ce, are from rougher runs with fewer k-points, on the structure relaxed from parallel spins. With the full k-points, and relaxed only where that promised a gain, the best other state lies within 0.1 meV per Ce of it. The list leaves out the state without moments, which lies at +971."]}}